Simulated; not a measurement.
{"formula": "Cs3Ca2PuCl9", "space_group": "P-3m1", "property": "relaxed structure and formation energy", "method": {"name": "r²SCAN+U (U = 1 eV on Pu)", "program": "dft", "known_error": "On 18 oxides and halides of Np and Pu in our tests, each left out of the fit of its elements' energies, it missed measured formation enthalpies by 0.04 eV per atom on average, but, partly against estimated enthalpies, it put some halides 0.05 to 0.27 too low."}, "notes": ["A learned potential took the relaxation's first steps, and DFT finished it. No distortion of lower symmetry was looked for, except any that an order of spins or orbitals brings, so the crystal may be unstable against one.", "The values with spin–orbit coupling rest on a further run, with no atom moved and the spins started along c. All the others leave it out.", "The hull is built from a list of measured and predicted phases of these elements, in the same method. Most of those were relaxed by a learned potential and then loosely by DFT, which in a few left the potential's cell as it was.", "The energies of the metals with a U, and of O₂, F₂ and Cl₂, each have a shift that is fitted to measured formation enthalpies.", "The density takes Pu's mass number as 244.", "A label such as Cs1 counts that element's sites, in the structure's order.", "The formation energy is relative to bcc Cs, fcc Ca, Pu's fitted energy and Cl₂'s fitted energy.", "Our list of phases has no other structure of this formula, so none was compared.", "In our tests, r²SCAN+U put plutonium's dihalides, Pu₂Cl₅ and Pu₂Br₅ 40 to 110 meV per atom below mixtures of the metal and the trihalide. That is doubtful, since a study of the phase diagram of Pu and PuCl₃ found no lower chloride (Los Alamos report LADC-5728).", "The moments on plutonium are the spins alone, without the orbital moment, which opposes the spin and is usually as large or larger. The real moments on plutonium, and their order, may be quite different, or they may vanish. With five 5f electrons plutonium's real moment is about 1 μB at most, and with six it is zero, so a larger spin here doesn't mean a larger real moment.", "Plutonium has no stable isotope, so this crystal is radioactive.", "The formation energy isn't corrected for spin–orbit coupling.", "In our tests on NpO₂ and PuO₂, the gap in r²SCAN+U was 0.9 to 1.4 eV too narrow (against the measured gaps in McCleskey et al., J. Appl. Phys. 113, 013515, 2013).", "With spin–orbit coupling a gap in r²SCAN+U is usually too narrow, so it needn't be nearer the real one than the gap without.", "r²SCAN+U can choose the wrong magnetic order, or give one to a crystal that really has none."], "caution": "Some of these results are doubtful; see the notes after them.", "structure": {"cell": {"a": 7.769, "c": 9.509}, "sites": [["Cs", "1a", 0, 0, 0], ["Cs", "2d", "1/3", "2/3", 0.332], ["Ca", "2d", "1/3", "2/3", 0.8397], ["Pu", "1b", 0, 0, 0.5], ["Cl", "3e", 0.5, 0, 0], ["Cl", "6i", 0.1712, 0.8288, 0.6726]], "relaxed_in": "r²SCAN+U (U = 1 eV on Pu)", "before_relaxation": {"source": "a calculated one from the Alexandria database", "space_group": "P-3m1", "cell": {"a": 7.817, "c": 9.585}, "sites": [["Cs", "1a", 0, 0, 0], ["Cs", "2d", "1/3", "2/3", 0.3317], ["Ca", "2d", "1/3", "2/3", 0.8383], ["Pu", "1b", 0, 0, 0.5], ["Cl", "3e", 0.5, 0, 0], ["Cl", "6i", 0.1699, 0.8301, 0.6712]]}}, "values": {"formation_energy_eV_per_atom": -2.497, "energy_above_hull_meV_per_atom": 4, "band_gap_eV": 1.0, "gap_is_direct": false, "least_direct_gap_eV": 1.02, "density_g_per_cm3": 3.48, "volume_Å3_per_atom": 33.13, "magnetic_order": "ferromagnetic", "kind_of_order_is_decided_in_this_method": false, "net_moment_μB_per_formula_unit": 6.0, "band_gap_with_spin_orbit_eV": 0.6, "dimensions_of_bonding": 3, "is_polar": false, "nearest_neighbours_Å": {"Ca–Cl": 2.7, "Pu–Cl": 2.83, "Cs–Cl": 3.87}, "neighbours": {"Cs1": "12 Cl (6 at 3.87 and 6 at 3.88 Å) [CsCl₁₂ cuboctahedron]", "Cs2": "12 Cl (3 at 3.87, 6 at 3.89 and 3 at 3.91 Å) [CsCl₁₂ cuboctahedron]", "Ca": "6 Cl (3 at 2.70 and 3 at 2.71 Å) [CaCl₆ octahedron]", "Pu": "6 Cl at 2.83 Å [PuCl₆ octahedron]", "Cl1": "2 Ca at 2.71 Å (180° apart) and 4 Cs (2 at 3.87 and 2 at 3.88 Å)", "Cl2": "1 Ca at 2.70 Å, 1 Pu at 2.83 Å and 4 Cs (1 at 3.87, 2 at 3.89 and 1 at 3.91 Å)"}, "lowest_mixture_of_other_formulas": [{"formula": "CsCaCl3", "space_group": "Pm-3m", "share_of_atoms": 0.667, "formation_energy_eV_per_atom": -2.609, "structure_is_from": "the Materials Project"}, {"formula": "Cs3Pu4Cl12", "space_group": "Im-3", "share_of_atoms": 0.211, "formation_energy_eV_per_atom": -2.348, "structure_is_from": "Alexandria"}, {"formula": "Cs3PuCl6", "space_group": "C2/c", "share_of_atoms": 0.111, "formation_energy_eV_per_atom": -2.399, "structure_is_by_analogy": true}, {"formula": "Pu", "share_of_atoms": 0.011}], "energy_above_that_mixture_meV_per_atom": 4}, "notes_on_the_results": {"notes": ["Through its 6 Cl, Ca shares corners with 3 Ca (Ca–Cl–Ca 180°) and 3 Pu. Through its 6 Cl, Pu shares corners with 6 Ca. That count leaves out Cs.", "The lowest calculated mixture of competing phases rests on the fitted energy of Pu, with which that metal's compounds can be off by 1 eV for each of its atoms. Alloys and other metal-rich compounds of Pu are left out in r²SCAN+U, and one of them might lower the mixture.", "The magnetic order is undecided, since the lowest states are too close to rank with confidence. The spins lie 7.8 Å or more apart and hardly couple, so they would be paramagnetic at all but the lowest temperatures.", "Occupations of the f shells' natural orbitals, out of 1 for each spin, with U = 1 eV on Pu: Pu, majority 1.00, 0.99 × 3, 0.98 × 2, 0.02 and minority 0.02 × 3, 0.01 × 3, 0.00. These 5f orbitals are found without spin–orbit coupling, which would mix them, so the real states are combinations of them.", "The electrons with a U may settle in several states, and this is the lowest that a search found in this cell.", "The band gap is indirect, from L to Γ. Both edges of the gap belong to the majority spin. The least direct gap within one spin lies at Γ."]}, "run_times": {"relaxation_and_ground_state": ["The learned potential PET-OMat, first guess at the structure, which DFT may not use (15 atoms): 11 s on 4 vCPUs (AMD EPYC).", "r²SCAN+U single point, 7 runs (spin-polarised): from 37 s (15 atoms, 18 k-points, light settings) to 52 s (15 atoms, 32 k-points, light settings) on 4 vCPUs (Intel Xeon), summing to 5.4 min.", "r²SCAN+U single point, 4 runs (spin-polarised): from 13 s (30 atoms, 16 k-points, light settings) to 59 s (30 atoms, 50 k-points) on 16 vCPUs, summing to 99 s.", "r²SCAN+U search for the lowest filling of the orbitals, 2 runs (15 atoms, 9 k-points, spin-polarised, light settings): 16 to 24 s each on 4 vCPUs (Intel Xeon).", "r²SCAN+U relaxation (15 atoms, 36 k-points, spin-polarised, 5 steps): 70 s on 16 vCPUs (Intel Xeon).", "r²SCAN+U single point with band energies, 3 runs (15 atoms, spin-polarised): from 11 s (18 k-points, bands at 13 k-points) to 55 s (100 k-points, bands at 45 k-points) on 16 vCPUs, summing to 85 s.", "r²SCAN+U+SOC single point with band energies, 2 runs (15 atoms, 18 k-points): 3.0 min (bands at 13 k-points) and 10 min (with a search for the band edges over many further k-points) on 16 vCPUs (Intel Xeon).", "Together these used 5.1 vCPU-hours."]}}